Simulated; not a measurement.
{"formula": "HoIr2", "space_group": "Fd-3m", "property": "relaxed structure and ground state", "method": {"name": "PBE+D3", "program": "our DFT code", "in_general": "The crystal is relaxed with density functional theory in our DFT code, a plane-wave PAW code, using PBE+D3, with spin. That is PBE, a GGA functional, with the D3(BJ) correction for dispersion forces. DFT starts from a learned potential's guess (PET-MAD or PET-OMat) where that lies near the starting structure, and from the starting structure too where the guess goes far. A few collinear magnetic orders are tried wherever a moment survives, and the relaxation keeps the starting symmetry unless such an order lowers it. All this is at 0 K, for perfectly ordered crystals, without zero-point energy, spin–orbit coupling or a Hubbard U.", "caveats": ["Holding 4f in the core can leave false steps in formation energy against La and Lu, which keep it in the valence. We haven't measured them in PBE+D3. A frozen 4f shell overstates the lanthanides' contraction. In our r²SCAN tests against measured cells, insulators' volumes were typically 2% too large with Pr or Nd and 1 to 2% too small with Dy to Tm, against 0.5% too large with Y, La or Lu.", "Our PAW files hold the 4f electrons of Ho in the core, as those of a trivalent ion, so its 4f moments and levels are left out unless a method treats that shell by name."]}, "notes": ["Ho is calculated as trivalent, with its 4f electrons held in the core, so their moment and levels are left out. Its PAW file is pslibrary's, regenerated by Quantum ESPRESSO 7.5's atomic code with an added f projector that was set by agreement with VASP.", "Holding 4f in the core can leave false steps in formation energy against La and Lu, which keep it in the valence. We haven't measured them in PBE+D3. A frozen 4f shell overstates the lanthanides' contraction. In our r²SCAN tests against measured cells, insulators' volumes were typically 2% too large with Pr or Nd and 1 to 2% too small with Dy to Tm, against 0.5% too large with Y, La or Lu."], "values": {"volume_Å3_per_atom": 17.51, "density_g_per_cm3": 17.36, "formation_energy_eV_per_atom": -0.805, "band_gap_eV": 0.0, "magnetic_order_without_4f_moments": "none"}, "structure": {"origin_choice": 2, "cell": {"a": 7.49}, "sites": [["Ho", "8a", 0.125, 0.125, 0.125], ["Ir", "16d", 0.5, 0.5, 0.5]], "relaxed_in": "PBE+D3", "starting_structure": "a measured one from the Crystallography Open Database", "before_relaxation": {"space_group": "Fd-3m", "origin_choice": 2, "cell": {"a": 7.503}, "sites": [["Ho", "8a", 0.125, 0.125, 0.125], ["Ir", "16d", 0.5, 0.5, 0.5]]}}, "measured": ["Measured at an unlisted temperature: a = 7.503 Å (Felcher and Koehler, Physical Review 131, 1518, 1963; COD 1523599). The relaxed volume is 0.5% smaller."], "notes_on_the_results": {"notes": ["Relaxed HoIr₂: space group Fd-3m, 6 atoms in the primitive cell, 17.51 Å³ per atom, 17.36 g/cm³", "Neighbours: Ho has 12 Ir at 3.11 Å and 4 Ho at 3.24 Å. Ir has 6 Ir at 2.65 Å and 6 Ho at 3.11 Å [icosahedron].", "Formation energy: −0.805 eV per atom, from hcp Ho (space group P6_3/mmc) and fcc Ir (space group Fm-3m).", "Magnetism: no moments. No lower state came from starting with parallel spins. Ho's 4f moment is left out, since its 4f electrons are held in the core.", "Band gap (PBE+D3): none, so it is a metal. The density of states at the Fermi level, averaged over about 0.1 eV, is 0.54 per eV per atom."]}, "run_times": {"this_calculation": ["Our DFT code, PBE+D3 single point, 5 runs (6 atoms): from 2 s (7×7×7 k-mesh, light settings) to 5 s (5×5×5 k-mesh, spin-polarised) on 4 vCPUs, summing to 17 s.", "Our DFT code, PBE+D3 relaxation (6 atoms, 7×7×7 k-mesh, 5 steps): 9 s on 4 vCPUs (AMD EPYC).", "Our DFT code, PBE+D3 single point with band energies (6 atoms, 432 k-points, bands at 83 k-points): 4 s on 4 vCPUs (AMD EPYC).", "s-dftd3, D3 dispersion energies at several volumes (6 atoms): 2 s on 4 vCPUs (AMD EPYC).", "Together these used 2.1 vCPU-minutes."]}}